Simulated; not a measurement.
{"formula": "MnFeCoGa", "space_group": "Pmmm", "property": "optical response and colour of a metal", "method": {"name": "r²SCAN", "program": "dft", "known_error": "In our tests on 21 metals, its reflectance near 633 nm missed the measured one by 4 percentage points in the median, but by 19 to 28 in copper, TiN and AuAl₂, and in an earlier test by 38 in VN."}, "notes": ["The spectrum is that of independent particles, without local fields or spin–orbit coupling. The free electrons' damping isn't calculated, but taken as 0.1 eV. The transitions between bands are smeared by 0.1 eV, and their lifetimes, which would smooth peaks and dips, are left out.", "A reflectance is a flat surface's at normal incidence, and the colour is that of its mirror reflection in daylight. They and ε are means over polarisations. The film is free-standing and has that mean ε, and the sunlight is AM1.5G. The sphere is far smaller than the wavelength, and a value for a range is a mean over photon energy.", "These are the figures of the magnetic order that is given, and can change much with that order. The plasma energy and colour can be far off if the moments are false.", "The lowest plasmon is taken as the first energy at which ε₁ rises through zero with an ε₂ under 2, or under 5 if that zero is sharp. The strongest peak of energy loss can lie far higher. Over 8 eV ε₁ often grazes zero, so the plasmon can be many eV wide, and another zero could have counted. Its energy hasn't been tested against measurement.", "The remaining notes are on the crystal's structure and ground state.", "r²SCAN puts the magnetic metals Cr, Fe and Co too low in energy beside many of their compounds, so one that has been made can seem unstable, most of all where that element is among its competing phases.", "r²SCAN can give a metal moments that are too large, or that the real one lacks, and can choose the wrong order."], "structure": {"cell": {"a": 3.774, "b": 3.768, "c": 3.489}, "sites": [["Mn", "1a", 0, 0, 0], ["Fe", "1f", 0.5, 0.5, 0], ["Co", "1g", 0, 0.5, 0.5], ["Ga", "1d", 0.5, 0, 0.5]], "relaxed_in": "r²SCAN", "starting_structure": "a calculated one from the Alexandria database"}, "values": {"unscreened_plasma_energy_of_free_electrons_eV": 4.13, "least_unscreened_plasma_energy_over_polarisations_eV": 3.57, "polarisation_of_plasmon_and_onset": "along a", "lowest_plasmon_eV": 17.66, "interband_onset_eV": null, "reflectance_percent": {"450 nm": 55, "550 nm": 54, "633 nm": 58, "650 nm": 58}, "permittivity_at_633_nm": {"ε1": -2.8, "ε2": 22}, "interband_ε2": {"0.5 eV": 45, "0.75 eV": 60, "1 eV": 42, "1.25 eV": 33, "1.5 eV": 27, "2 eV": 21, "3 eV": 13, "5 eV": 8.2}, "plasmonic_quality_−ε1/ε2_at_633_nm": 0.13, "colour_CIELAB": {"L*": 79, "a*": 2, "b*": 0, "C*": 2}, "sunlight_absorbed_by_an_opaque_piece_percent": 40, "daylight_through_a_10_nm_film_percent": 23, "width_of_hyperbolic_range_eV": 0.0, "absorption_of_a_small_sphere_in_water_um2_per_um3": {"400 to 700 nm": 15, "700 to 1350 nm": 4.7}, "mean_interband_ε2_from_800_to_2500_nm": 43}, "ground_state": {"method": "r²SCAN", "program": "dft", "energy_above_hull_meV_per_atom": 57, "magnetic_order": "ferromagnetic"}, "notes_on_the_results": {"notes": ["The free electrons' plasma energy is 4.13 eV (4.6 along a, 3.6 along b and 4.1 along c). The plasmon is given for light polarised along a, where the crystal conducts best. That polarisation's ε₁ first rises through zero at 6.52 eV, but with an ε₂ of 4.8 that is too damped to count as a plasmon. With such a loss a zero counts only if its width is under a fifth of its energy, and this one's width is 3.71 eV. The lowest zero that is sharp, or has little loss, is the plasmon at 17.66 eV.", "Up to 8 eV, the mean ε₂ of the transitions between bands has a local peak of 64 at 0.7 eV. For light polarised along a, the ε₂ of the transitions between bands is already over 1 at 0.3 eV, the lowest energy that is looked at, so no onset is given. A clear window, in which it stays under 1 just above the plasmon, is looked for only where the plasmon lies under 5 eV.", "At 633 nm, by axis, ε is −3.6 + 20i along a, 0.42 + 22i along b and −5.3 + 23i along c. Depending on the polarisation, it reflects 57% along a, 55% along b and 60% along c, a contrast of 5 points.", "The absorption of a small sphere of it in water has no strong, clear peak between 0.5 and 5 eV, but rises to 60 μm² per μm³ by 5 eV. The sphere's plasmon needs ε₁ near −3.5 and a small ε₂.", "From 6.52 eV to 7.86 eV, ε₁ is negative for one polarisation and positive for another, and that is the widest of several such stretches. But to count as hyperbolic it has to be larger in size than ε₂ in both, and no such range is 0.05 eV wide. Within that stretch it comes nearest at 6.79 eV, where ε is 0.53 + 5.2i along a, 0.05 + 5.7i along b and −0.61 + 5.9i along c."]}, "run_times": {"this_property": ["r²SCAN single point with independent-particle optics (4 atoms, 4,312 k-points, 2,156-point k-mesh for the optics, 68 bands, k·p interpolation between the k-points, spin-polarised): 39 s on 16 vCPUs (AMD EPYC)."]}}